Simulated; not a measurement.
{"formula": "Ti0.641Zr0.359S2", "space_group": "P-3m1", "property": "random alloy", "of": {"alloy": "Ti1-xZrxS2", "x": 0.359}, "method": {"name": "r²SCAN+rVV10 on a special quasirandom cell of 117 atoms, at 0 K and without the entropy of mixing; the gap is HSE06's without spin–orbit coupling, self-consistent on one k-point, plus what a dense mesh adds in the end members, and with degenerate band edges averaged", "program": "The DFT code, and icet 4.0 for the arrangement", "known_error": "In our tests on 150 semiconductors to which it gave 1 to 4 eV, HSE06 missed the measured gap by 0.3 eV on average, and was up to about 1 eV too narrow in ionic ones; in 15 alloys, mostly of tetrahedral semiconductors, its bowing was 0.2 eV off on average."}, "notes": ["A point with no name holds a band edge of an end member, and in the alloy may lie on a valley's slope.", "The distances are means over each shared site's 6 nearest atoms.", "The formation energy is relative to ω-Zr (lower in r²SCAN+rVV10 than its usual form), ω-Ti (lower in r²SCAN+rVV10 than its usual form) and orthorhombic S₈.", "Our list of phases has no other structure of this formula, so none was compared.", "Coordinates of k are in the reciprocal axes of the conventional cell."], "values": {"band_gap_eV": 1.06, "band_gap_with_spin_orbit_eV": null, "gap_type": "indirect", "valence_top_at": "Γ", "conduction_bottom_at": "L", "least_direct_gap_eV": 1.56, "gaps_to_the_conduction_edge_at_other_points_eV": {"near k = (0, 0.35, 0.33)": 1.23}, "bowing_at_this_x_eV": -0.27, "end_members_gaps_in_this_structure_eV": {"TiS2": 0.62, "ZrS2": 1.67}, "mixing_energy_meV_per_atom": 18.2, "interaction_parameter_eV_per_shared_site": 0.237, "formation_energy_eV_per_atom": -1.598, "density_g_per_cm3": 3.43, "volume_Å3_per_atom": 20.59, "volume_above_vegards_law_percent": 0.4, "mean_nearest_neighbour_distances_Å": {"Ti–S": 2.44, "Zr–S": 2.54}}, "structure": {"cell": {"a": 3.511, "c": 5.787}, "sites": [[{"Ti": 0.641, "Zr": 0.359}, "1a", 0, 0, 0], ["S", "2d", "1/3", "2/3", 0.245]], "relaxed_in": "r²SCAN+rVV10", "starting_structure": "one between the relaxed TiS2 and ZrS2, both begun in the structure of TiS2, which is a measured one from the Crystallography Open Database"}, "ground_state": {"method": "r²SCAN+rVV10", "program": "dft", "energy_above_hull_meV_per_atom": 18}, "notes_on_the_results": {"notes": ["The gap with spin–orbit coupling has no value, since an end member's gap in r²SCAN+rVV10 is too narrow for the coupling's change to be told. Taken as it stands, the coupling's change of −0.03 eV would give 1.03 eV.", "The structure is the supercell's average, in TiS2's symmetry, and the atoms lie up to 0.16 Å from its sites. A learned potential took the relaxation's first steps, and DFT finished it."]}, "run_times": {"this_property": ["r²SCAN+rVV10 single point, 9 runs: from 3 s (3 atoms, 243 k-points, light settings) to 25 s (6 atoms, 144 k-points, spin-polarised, light settings) on 4 vCPUs (Intel Xeon), summing to 74 s.", "r²SCAN+rVV10 relaxation, 4 runs (3 atoms): from 10 s (847 k-points, 3 steps) to 51 s (375 k-points, 11 steps) on 4 vCPUs, summing to 94 s.", "r²SCAN+rVV10 relaxation (117 atoms, 2×2×2 k-mesh, 7 steps): 28 min on 16 vCPUs (Intel Xeon).", "r²SCAN+rVV10 single point with band energies, 7 runs (3 atoms): from 3 s (450 k-points, bands at 20 k-points) to 6 s (39 k-points, bands at 6 k-points) on 4 vCPUs, summing to 30 s.", "r²SCAN+rVV10 single point with band energies (117 atoms, 1 k-point, bands at 14 k-points): 15 min on 16 vCPUs (AMD EPYC).", "The learned potential PET-MAD, first guess at the structure, which DFT may not use (3 atoms): 11 s on 4 vCPUs (AMD EPYC).", "The learned potential PET-MAD, relaxations of the shaken end members, with the choice of their supercell (117 atoms): 53 s on 4 vCPUs (AMD EPYC).", "HSE06 single point with band energies, 4 runs (3 atoms, bands at 6 k-points): from 19 s to 30 s (both of those: 39 k-points) on 16 vCPUs, summing to 1.7 min.", "icet and the learned potential PET-MAD, search for a special quasirandom structure, and its relaxation to start DFT from (117 atoms): 73 s on 4 vCPUs (AMD EPYC).", "r²SCAN+rVV10+SOC single point with band energies, 2 runs (3 atoms, 39 k-points, bands at 6 k-points): 16 to 17 s each on 4 vCPUs (Intel Xeon).", "HSE06 single point with unfolded bands (117 atoms, 1 k-point, bands at 5 k-points): 26 min on 32 vCPUs (AMD EPYC).", "Together these used 26 vCPU-hours.", "Its runs, timed or not, include those on its pure end members."]}}